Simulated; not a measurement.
{"formula": "CuSiO3·H2O", "space_group": "R-3", "property": "the elastic constants, and the bulk, shear and Young's moduli, in HSE06", "method": {"name": "small strains in HSE06, starting from the crystal as relaxed in HSE06", "program": "dft", "run_in": "HSE06", "as_run": ["The DFT code strained the relaxed crystal in HSE06. Its stresses aren't corrected for its coarse k-mesh, since we make no such correction for a magnetic insulator."], "in_general": "The crystal is relaxed in HSE06, with D3 dispersion if its ground state is in HSE06+D3 or has layers, chains or molecules, and strained slightly along each independent direction, in its magnetic order. Each cell's atoms are relaxed on a coarse k-mesh, and r²SCAN's change of stress on a fine one corrects for that, except in magnetic, correlated or nearly gapless insulators. The moduli are Hill's means at 0 K. The DFT code relaxes the crystal and each strained cell's atoms, and gives the stresses. Our own scripts combine them and fit the constants."}, "notes": ["The DFT code strained the relaxed crystal in HSE06. Its stresses aren't corrected for its coarse k-mesh, since we make no such correction for a magnetic insulator."], "values": {"bulk_modulus_in_HSE06_in_GPa": 98, "shear_modulus_in_HSE06_in_GPa": 45, "Young's_modulus_in_HSE06_in_GPa": 117}, "structure": {"cell": {"a": 14.626, "c": 7.77}, "sites": [["Cu", "18f", 0.0037, 0.4067, 0.436], ["H", "18f", 0.0293, 0.1511, 0.9545], ["H", "18f", 0.0595, 0.8875, 0.1917], ["Si", "18f", 0.0407, 0.8241, 0.5416], ["O", "18f", 0.017, 0.7189, 0.4371], ["O", "18f", 0.042, 0.8626, 0.0738], ["O", "18f", 0.0655, 0.5591, 0.3813], ["O", "18f", 0.0719, 0.1802, 0.417]], "relaxed_in": "HSE06", "starting_structure": "a measured one from the Crystallography Open Database"}, "notes_on_the_results": {"notes": ["Elastic constants in GPa (atoms relaxed under strains of about 1%, x along a and y in the plane of a and b, averaged over magnetic domains): C₁₁ = 159, C₁₂ = 72.0, C₁₃ = 61.5, C₃₃ = 176, C₄₄ = 45.4, C₁₄ = 10.5, C₁₅ = 6.2.", "A polycrystal, by Hill's mean: bulk modulus 98.3 GPa, shear modulus 45.1 GPa, Young's modulus 117 GPa, Poisson's ratio 0.30."]}, "run_times": {"this_calculation": ["HSE06 relaxation in a fixed cell for the elastic constants, 13 runs (48 atoms, 18 k-points, spin-polarised): from 65 s (2 steps) to 4.9 min (7 steps) on 32 vCPUs, summing to 39 min."]}}